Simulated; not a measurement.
{"formula": "AgAuZn2", "space_group": "Cm", "property": "orbital make-up of the electronic states", "method": {"name": "r²SCAN, with Löwdin's projections of the states", "program": "our DFT code", "known_error": "In our tests on 61 crystals, our DFT code and VASP agreed within 0.05 eV on a centre and 1 point on a share nine times in ten, but another choice of orbitals often changes a share by 10 to 60% of itself, and typically moves a centre by 0.1 eV, or by 0.3 for an early metal's d and 0.7 for a metal's p."}, "notes": ["Our DFT code projects the states on free atoms' orbitals, made orthogonal by Löwdin's method, and our own script averages over energy, so counts and shares are approximate.", "A shell's centre is the mean energy of the middle 80% of its filled states, over all its element's atoms, and its marks are the means around their 10% and 90% points. Its count includes its share of the bonds, so a formally empty shell has one too.", "In our tests against measurement (in arXiv:1505.05245 and arXiv:2007.11150), r²SCAN put the d states of Zn and Cd 1.6 to 3.2 eV too high.", "Energies are from the Fermi level, and states are counted down to −12 eV, or −17 for Zn 3d. A shell may have gaps between its marks, so its centre is a mean and needn't be a level. Weight in a distant band can pull a mark far out, and the centre too.", "Densities of states are of both spins, and are converged to about 5%, except beside narrow peaks and in dips. Those at the Fermi level are averaged over about 0.1 eV, so beside a steep edge they take in its tail.", "These states are calculated without spin–orbit coupling, which would split Au 5d."], "caution": "Some of these results are doubtful; see the notes after them.", "structure": {"cell": {"a": 9.499, "b": 3.059, "c": 4.526, "beta": 108.52}, "sites": [["Ag", "2a", 0, 0, 0], ["Au", "2a", 0.2285, 0, 0.6557], ["Zn", "2a", 0.4832, 0, 0.49], ["Zn", "2a", 0.7503, 0, 0.1719]], "relaxed_in": "r²SCAN", "starting_structure": "a calculated one from the Alexandria database"}, "values": {"filled_shells": {"Ag 4d": {"electrons_per_atom": 9.9, "centre_eV": -5.35, "lower_mark_eV": -6.9, "upper_mark_eV": -4.1}, "Au 5d": {"electrons_per_atom": 9.8, "centre_eV": -5.04, "lower_mark_eV": -7.0, "upper_mark_eV": -3.7}, "Zn 3d": {"electrons_per_atom": 10.0, "centre_eV": -7.84, "lower_mark_eV": -8.3, "upper_mark_eV": -6.9}}, "states_at_the_fermi_level_per_eV_per_atom": 0.23, "mean_states_per_eV_per_atom_in_ranges_from_the_fermi_level": {"−1.5 to 0 eV": 0.27, "−0.3 to 0 eV": 0.24, "0 to 0.3 eV": 0.23, "0 to 1.5 eV": 0.21}, "shares_at_the_fermi_level_percent": {"Au 5d": 6, "Ag 4d": 3, "Zn 3d": 1, "the rest": 90}, "states_at_the_fermi_level_per_eV_per_atom_of_its_element": {"Ag 4d": 0.032, "Au 5d": 0.054, "Zn 3d": 0.005}}, "ground_state": {"method": "r²SCAN", "program": "our DFT code", "energy_above_hull_meV_per_atom": 26, "magnetic_order": "none"}, "notes_on_the_results": {"notes": ["Within 1.5 eV of the Fermi level the density of states, per eV and atom and averaged over about 0.1 eV, is highest (0.30) at −1.20 eV. Within 1.5 eV of the Fermi level it is lowest (0.18) at +0.95 eV.", "The rest of the states lies in shells that aren't named, such as most elements' outer s, or in no orbital, as between the atoms. At the Fermi level it is so large that the named shells are a poor description. Most metals' empty p shells aren't projected on, so their neighbours' counts and shares take in part of that weight.", "The remaining notes are on the crystal's structure and ground state.", "Started from a learned potential's guess instead, DFT relaxes the crystal into another form, with space group I-4m2 and 15.60 Å³ per atom, which is 14 meV per atom lower.", "The crystal lies 26 meV per atom above another structure of this formula, a measured one (COD 2310025) in space group Fm-3m."]}, "run_times": {"this_property": ["Our DFT code, r²SCAN single point with density of states (4 atoms, 1,152 k-points, 7,935-point k-mesh for the density of states): 70 s on 16 vCPUs (Intel Xeon)."]}}